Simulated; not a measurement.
{"formula": "HfTiFeCo", "space_group": "F-43m", "property": "plasma frequency and Fermi velocity", "method": {"name": "r²SCAN", "program": "The DFT code and BoltzTraP2 26.3.1", "known_error": "In our tests on 28 metals, its plasma frequencies missed the measured ones by 13% in the median and were mostly too high, most of all in the magnets Fe and FeSn, at 1.7 and 2.6 times the measured."}, "notes": ["BoltzTraP2 interpolated the bands from 286 irreducible k-points. The sums over the Fermi surface are at 300 K, without spin–orbit coupling. The plasma frequency is Drude's, unscreened. All electrons are taken to have one mean free path λ, which isn't calculated. Correlations that make electrons heavier are left out.", "These are the figures of the magnetic order that is given, and can change much with that order.", "The remaining notes are on the crystal's structure and ground state.", "r²SCAN puts the magnetic metals Cr, Fe and Co too low in energy beside many of their compounds, so one that has been made can seem unstable, most of all where that element is among its competing phases.", "r²SCAN can give a metal moments that are too large, or that the real one lacks, and can choose the wrong order."], "values": {"plasma_frequency_eV": 4.42, "rms_fermi_velocity_1e5_m_per_s": 5.37, "resistivity_times_mean_free_path_1e-16_ohm_m2": 13.8, "spin_polarisation_of_current_percent": 78}, "structure": {"cell": {"a": 6.148}, "sites": [["Hf", "4a", 0, 0, 0], ["Ti", "4b", 0.5, 0.5, 0.5], ["Fe", "4c", 0.25, 0.25, 0.25], ["Co", "4d", 0.75, 0.75, 0.75]], "relaxed_in": "r²SCAN", "starting_structure": "a calculated one from the Alexandria database"}, "ground_state": {"method": "r²SCAN", "program": "dft", "energy_above_hull_meV_per_atom": 48, "magnetic_order": "ferrimagnetic"}, "notes_on_the_results": {"notes": ["The mean plasma frequency is 4.17 eV for the majority spin and 1.47 eV for the minority spin, which add in squares. In these sums the two spins have 0.32 and 0.05 states per eV and atom, with root-mean-square velocities of 5.47 and 4.75 × 10⁵ m/s. With one relaxation time, the current's spin polarisation is 78%, in favour of the majority spin."]}, "run_times": {"this_property": ["r²SCAN single point with band energies, 5 runs (4 atoms, 15×15×15 k-mesh, spin-polarised): from 21 s (bands at 56 k-points) to 40 s (bands at 320 k-points) on 4 vCPUs (AMD EPYC), summing to 2.5 min.", "BoltzTraP2, band interpolation and Boltzmann transport, 3 runs (4 atoms, 8 bands): from 10 s (56 irreducible k-points) to 11 s (120 irreducible k-points) on 4 vCPUs (Intel Xeon), summing to 31 s.", "Together these used 12 vCPU-minutes."]}}